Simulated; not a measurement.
{"formula": "AgIO3", "space_group": "Pbca", "property": "relaxed structure and ground state", "method": {"name": "HSEsol", "program": "dft", "in_general": "The crystal is relaxed with density functional theory in a plane-wave PAW code, using HSEsol, a hybrid of PBEsol with a quarter of exact exchange at short range, with spin. DFT starts from a learned potential's guess (PET-MAD or PET-OMat) where that lies near the starting structure, and from the starting structure too where the guess goes far. A few collinear magnetic orders are tried wherever a moment survives, and the relaxation keeps the starting symmetry unless such an order lowers it. All this is at 0 K, for perfectly ordered crystals, without zero-point energy, spin–orbit coupling, a Hubbard U or long-range dispersion forces. Here r²SCAN relaxes each crystal first and searches its magnetic orders. HSEsol then relaxes it again on a coarser k-mesh, and its energy is corrected to the usual mesh by the change that r²SCAN shows between the two. In HSE06, where we tested it, that leaves an error of about 2 meV per atom in an insulator, and up to 20 in a metal. Where both functionals give a crystal no moments and a gap of over 0.15 eV, and r²SCAN shows that the coarser mesh displaces its structure, that is corrected in the same way.", "caveats": ["HSEsol keeps HSE06's screening length, which HSE06's authors chose partly by its agreement with 13 solids' measured band gaps, and this crystal may have been among them."]}, "structure": {"cell": {"a": 5.541, "b": 7.308, "c": 14.928}, "sites": [["Ag", "8c", 0.2357, 0.1511, 0.2083], ["I", "8c", 0.2176, 0.5981, 0.9184], ["O", "8c", 0.0115, 0.5782, 0.0871], ["O", "8c", 0.0209, 0.7046, 0.4139], ["O", "8c", 0.1866, 0.0981, 0.8029]], "relaxed_in": "HSEsol", "starting_structure": "a calculated one from the Materials Project", "before_relaxation": {"space_group": "Pca2_1", "cell": {"a": 15.531, "b": 7.364, "c": 5.798}, "sites": [["Ag", "4a", 0.2039, 0.096, 0], ["Ag", "4a", 0.2084, 0.6339, 0.0308], ["I", "4a", 0.0837, 0.8596, 0.5249], ["I", "4a", 0.0894, 0.3648, 0.4359], ["O", "4a", 0.0824, 0.1827, 0.216], ["O", "4a", 0.0825, 0.5629, 0.2411], ["O", "4a", 0.0895, 0.0592, 0.7165], ["O", "4a", 0.0985, 0.6749, 0.7354], ["O", "4a", 0.1958, 0.867, 0.4099], ["O", "4a", 0.2065, 0.3626, 0.4809]]}}, "values": {"volume_Å3_per_atom": 15.11, "density_g_per_cm3": 6.21, "formation_energy_eV_per_atom": -0.256, "band_gap_eV": 3.9, "least_direct_gap_eV": 3.96, "magnetic_order": "none"}, "notes_on_the_results": {"notes": ["Relaxed AgIO₃: space group Pbca, 40 atoms in the primitive cell, 15.11 Å³ per atom, 6.21 g/cm³", "The crystal began in space group Pca2_1 with 40 atoms in the primitive cell, and ended within 0.03 Å of this higher symmetry.", "Neighbours: Ag has 5 O (4 at 2.33 to 2.35 and 1 at 2.97 Å) and 2 Ag at 3.04 Å [1 more O at 3.10 Å]. I has 3 O (1 at 1.80 and 2 at 1.81 Å) [IO₃ trigonal pyramid]. O1 has 1 I at 1.81 Å and 1 Ag at 2.35 Å (I–O–Ag 128°). O2 has 1 I at 1.81 Å and 1 Ag at 2.35 Å (I–O–Ag 122°). O3 has 1 I at 1.80 Å and 3 Ag (1 at 2.33, 1 at 2.34 and 1 at 2.97 Å).", "The strongest bonds, judged by their lengths, form layers, and the shortest contact between those is I–O at 2.77 Å.", "DFT ends in this structure both from the starting structure and from a learned potential's guess. Those two relaxations were in r²SCAN, from whose result HSEsol went on.", "Formation energy: −0.256 eV per atom, from fcc Ag (space group Fm-3m), solid I₂ (space group Cmce) and O₂ molecules.", "Magnetism: no moments.", "r²SCAN had relaxed the crystal to 15.67 Å³ per atom.", "The first relaxation, in r²SCAN, raised the starting structure's symmetry, so HSEsol began with the higher symmetry.", "Band gap (HSEsol): 3.90 eV, indirect, from a point near k = (0, 0.33, 0) to Γ. At their nearest, the two edges' k-points lie 0.29 Å⁻¹ apart. The least direct gap is 3.96 eV, at Γ. On this structure r²SCAN's gap is 2.84 eV, and its least direct gap is 2.86 eV. Here k is in the reciprocal axes of the conventional cell."]}, "run_times": {"this_calculation": ["The learned potential PET-MAD, first guess at the structure, which DFT may not use (40 atoms): 17 s on 4 vCPUs (AMD EPYC).", "r²SCAN single point, 3 runs (40 atoms): from 19 s (18 k-points, spin-polarised) to 64 s (64 k-points) on 16 vCPUs, summing to 1.8 min.", "r²SCAN single point (40 atoms, 8 k-points): 13 s on 4 vCPUs (AMD EPYC).", "r²SCAN relaxation, 5 runs (40 atoms): from 16 s (12 k-points, 5 steps) to 38 s (18 k-points, 10 steps) on 16 vCPUs (AMD EPYC), summing to 1.9 min.", "HSEsol relaxation (40 atoms, 8 k-points, 7 steps): 15 min on 16 vCPUs (AMD EPYC).", "r²SCAN single point with band energies, 2 runs (40 atoms, 18 k-points): 39 s (bands at 11 k-points) and 46 s (bands at 36 k-points) on 16 vCPUs (Intel Xeon).", "HSEsol single point with band energies (40 atoms, 18 k-points, bands at 2 k-points): 5.2 min on 32 vCPUs (AMD EPYC).", "Together these used 8.2 vCPU-hours."]}}